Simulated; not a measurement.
{"formula": "KBaVO4", "space_group": "Pnma", "property": "relaxed structure and formation energy", "method": {"name": "r²SCAN", "program": "dft", "known_error": "On oxides and halides in our tests, it missed measured formation enthalpies by 0.07 eV per atom and volumes by 1% on average. Its competing phases and elements may have used any of our builds. Put on one zero, their energies agreed within 0.13 meV per atom in nine of ten, but about one magnetic run in fifty ended in another state."}, "notes": ["A learned potential took the relaxation's first steps, and DFT finished it. No distortion of lower symmetry was looked for, except any that an order of spins or orbitals brings, so the crystal may be unstable against one.", "The hull is built from a list of measured and predicted phases of these elements, in the same method. Most of those were relaxed by a learned potential and then loosely by DFT, which in a few left the potential's cell as it was.", "In our tests the cohesive energies of 22 transition metals missed by 0.4 eV per atom on average, and a compound carries its elements' errors in proportion.", "A label such as O1 counts that element's sites, in the structure's order.", "The formation energy is relative to bcc K, bcc Ba, bcc V and O₂ molecules.", "Our list of phases has no other structure of this formula, so none was compared.", "In a chromate or an alkali metal's vanadate, the gap in r²SCAN can be too wide, as four were by 15 to 23% in our tests."], "caution": "Some of these results are doubtful; see the notes after them.", "values": {"formation_energy_eV_per_atom": -2.877, "energy_above_hull_meV_per_atom": 0, "cohesive_energy_eV_per_atom": 5.58, "band_gap_eV": 4.41, "gap_is_direct": true, "least_direct_gap_eV": 4.41, "density_g_per_cm3": 4.07, "volume_Å3_per_atom": 16.98, "magnetic_order": "none", "dimensions_of_bonding": 3, "is_polar": false, "nearest_neighbours_Å": {"V–O": 1.7, "Ba–O": 2.69, "K–O": 2.73}, "neighbours": {"K": "10 O at 2.73 to 3.27 Å [1 more O at 3.79 Å]", "Ba": "9 O (7 at 2.69 to 2.82 and 2 at 3.19 Å)", "V": "4 O (1 at 1.70, 2 at 1.71 and 1 at 1.72 Å) [VO₄ tetrahedron]", "O1": "1 V at 1.70 Å, 1 K at 2.73 Å and 3 Ba (1 at 2.82 and 2 at 3.19 Å)", "O2": "1 V at 1.72 Å, 2 Ba at 2.76 and 2.81 Å and 3 K (2 at 2.95 and 1 at 3.15 Å)", "O3": "1 V at 1.71 Å, 2 Ba at 2.69 and 2.76 Å and 3 K (1 at 2.92, 1 at 3.26 and 1 at 3.27 Å)"}, "shortest_distances_of_other_pairs_Å": {"K–V": 3.34, "Ba–V": 3.42, "K–Ba": 3.83}, "lowest_mixture_of_other_formulas": [{"formula": "Ba3V2O8", "space_group": "R-3m", "share_of_atoms": 0.619, "formation_energy_eV_per_atom": -3.145, "structure_is_from": "the Materials Project"}, {"formula": "K3VO4", "space_group": "Pnma", "share_of_atoms": 0.381, "formation_energy_eV_per_atom": -2.372, "structure_is_by_analogy": true}], "energy_above_that_mixture_meV_per_atom": -27}, "measured": ["Measured at an unlisted temperature: a = 7.774 Å, b = 5.899 Å and c = 10.375 Å (Schrandt and Müller-Buschbaum, Zeitschrift für Naturforschung B, 1996; COD 2002763). The relaxed volume is 0.1% smaller. In the measured cell, the relaxed fractional coordinates put every atom within 0.04 Å of its measured place.", "Measured: volume 17.08 Å³/atom (diffraction).", "Measured: volume 16.99 Å³/atom (diffraction)."], "structure": {"cell": {"a": 7.772, "b": 5.887, "c": 10.393}, "sites": [["K", "4c", 0.1607, 0.25, 0.0768], ["Ba", "4c", 0.4932, 0.25, 0.8051], ["V", "4c", 0.2304, 0.25, 0.4177], ["O", "4c", 0.0114, 0.25, 0.4238], ["O", "4c", 0.308, 0.25, 0.5726], ["O", "8d", 0.2015, 0.5104, 0.8398]], "relaxed_in": "r²SCAN", "before_relaxation": {"source": "a measured one from the Crystallography Open Database", "space_group": "Pnma", "cell": {"a": 7.774, "b": 5.899, "c": 10.375}, "sites": [["K", "4c", 0.1605, 0.25, 0.08], ["Ba", "4c", 0.493, 0.25, 0.8047], ["V", "4c", 0.2315, 0.25, 0.4173], ["O", "4c", 0.0117, 0.25, 0.4237], ["O", "4c", 0.3071, 0.25, 0.5763], ["O", "8d", 0.2024, 0.5101, 0.8377]]}}, "notes_on_the_results": {"notes": ["In a separate calculation of its elastic constants at 0 K, a strain lowered the structure's energy, so it came out mechanically unstable. These values are for it undistorted.", "Through its 9 O, Ba shares faces with 2 Ba, edges with 2 Ba and 3 V, and corners with 2 Ba and 3 V. Through its 4 O, V shares edges with 3 Ba, and corners with 3 Ba. That count leaves out K.", "The relaxed crystal is itself among the listed phases, one from the Materials Project, and the Materials Project or the COD lists a sample in its space group.", "No moments survive from a start with parallel spins.", "The band gap is direct, at a point near k = (0.12, 0, 0). The conduction bands are as low at the zone-boundary point k = (0, 0.5, 0.5), to within 0.01 eV. Here k is in the reciprocal axes of the conventional cell."]}, "run_times": {"relaxation_and_ground_state": ["The learned potential PET-OMat, first guess at the structure, which DFT may not use (28 atoms): 13 s on 4 vCPUs (AMD EPYC).", "r²SCAN single point (28 atoms, 24 k-points, spin-polarised): 37 s on 4 vCPUs (AMD EPYC).", "r²SCAN single point (28 atoms, 80 k-points): 12 s on 16 vCPUs (AMD EPYC).", "r²SCAN relaxation (28 atoms, 24 k-points, 6 steps): 14 s on 16 vCPUs (AMD EPYC).", "r²SCAN single point with band energies, 2 runs (28 atoms, 24 k-points): 12 s (bands at 27 k-points) and 17 s (bands at 58 k-points) on 16 vCPUs (AMD EPYC).", "r²SCAN single point with band energies (28 atoms, 24 k-points, bands at 10 k-points): 18 s on 4 vCPUs (AMD EPYC).", "Together these used 19 vCPU-minutes."]}}